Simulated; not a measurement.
{"formula": "LaPd3Ga4", "space_group": "P4/mmm", "property": "relaxed structure and formation energy", "method": {"name": "r²SCAN", "program": "dft", "known_error": "On alloys and other crystals with few anions or none in our tests, it missed measured formation enthalpies by 0.05 eV per atom and volumes by 1.5% on average. Its competing phases and elements may have used any of our builds. Put on one zero, their energies agreed within 0.13 meV per atom in nine of ten, but about one magnetic run in fifty ended in another state."}, "notes": ["A learned potential took the relaxation's first steps, and DFT finished it. No distortion of lower symmetry was looked for, except any that an order of spins or orbitals brings, so the crystal may be unstable against one.", "The hull is built from a list of measured and predicted phases of these elements, in the same method. Most of those were relaxed by a learned potential and then loosely by DFT, which in a few left the potential's cell as it was.", "In our tests the cohesive energies of 22 transition metals missed by 0.4 eV per atom on average, and a compound carries its elements' errors in proportion.", "The states at the Fermi level are averaged over about 0.1 eV.", "A label such as Pd1 counts that element's sites, in the structure's order.", "The formation energy is relative to double hcp La, fcc Pd (ferromagnetic in r²SCAN, unlike the real metal; the moments lower that metal by about 10 meV per Pd atom) and α-Ga.", "Our list of phases has no other structure of this formula, so none was compared."], "values": {"formation_energy_eV_per_atom": -0.679, "energy_above_hull_meV_per_atom": 101, "cohesive_energy_eV_per_atom": 4.13, "band_gap_eV": 0.0, "states_at_fermi_level_per_eV_per_atom": 0.48, "unenhanced_sommerfeld_coefficient_mJ_per_K2_per_mol_of_atoms": 1.12, "density_g_per_cm3": 8.1, "volume_Å3_per_atom": 18.89, "magnetic_order": "none", "dimensions_of_bonding": 3, "is_polar": false, "nearest_neighbours_Å": {"Pd–Ga": 2.53, "La–Pd": 3.33}, "neighbours": {"La": "8 Pd at 3.33 Å and 8 Ga at 3.43 Å", "Pd1": "8 Ga at 2.57 Å [cube]", "Pd2": "4 Ga at 2.53 Å, 1 Pd at 2.68 Å and 4 La at 3.33 Å", "Ga": "4 Pd (2 at 2.53 and 2 at 2.57 Å), 5 Ga (1 at 2.79 and 4 at 3.05 Å) and 2 La at 3.43 Å"}, "lowest_mixture_of_other_formulas": [{"formula": "La2Pd3Ga5", "space_group": "Ibam", "share_of_atoms": 0.625, "formation_energy_eV_per_atom": -0.854, "structure_is_from": "Alexandria"}, {"formula": "PdGa", "space_group": "P2_13", "share_of_atoms": 0.375, "formation_energy_eV_per_atom": -0.656, "structure_is_from": "the Materials Project"}], "energy_above_that_mixture_meV_per_atom": 101}, "structure": {"cell": {"a": 4.315, "c": 8.114}, "sites": [["La", "1a", 0, 0, 0], ["Pd", "1b", 0, 0, 0.5], ["Pd", "2h", 0.5, 0.5, 0.1653], ["Ga", "4i", 0, 0.5, 0.328]], "relaxed_in": "r²SCAN", "before_relaxation": {"source": "a calculated one from the Alexandria database", "space_group": "P4/mmm", "cell": {"a": 4.364, "c": 8.154}, "sites": [["La", "1a", 0, 0, 0], ["Pd", "1b", 0, 0, 0.5], ["Pd", "2h", 0.5, 0.5, 0.1638], ["Ga", "4i", 0, 0.5, 0.326]]}}, "notes_on_the_results": {"notes": ["No lower state came from starting with parallel spins."]}, "run_times": {"relaxation_and_ground_state": ["The learned potential PET-MAD, first guess at the structure, which DFT may not use (8 atoms): 10 s on 4 vCPUs (AMD EPYC).", "r²SCAN single point, 5 runs (8 atoms): from 10 s (192 k-points, light settings) to 22 s (576 k-points) on 4 vCPUs (Intel Xeon), summing to 79 s.", "r²SCAN relaxation (8 atoms, 294 k-points, 6 steps): 28 s on 4 vCPUs (Intel Xeon).", "r²SCAN single point with band energies (8 atoms, 294 k-points, bands at 158 k-points): 27 s on 4 vCPUs (Intel Xeon).", "Together these used 9.6 vCPU-minutes."]}}